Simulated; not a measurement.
{"formula": "AlP", "space_group": "F-43m", "property": "a dopant's or impurity's charge states, levels and formation energy", "of": {"defect": "F on P's site"}, "series": ["Guests on P's site in AlP (F-43m)", "F on P's site in different crystals"], "results": {"r²SCAN": {"method": {"name": "r²SCAN supercell at one k-point, searched from several starting structures in PBEsol, corrected for its size, and set against HSE06's band edges, with the energies of the states that are stable or nearly so from a larger supercell of 128 atoms", "program": "VASP 6.6.1 for the supercells and the alignment of the band edges, and our DFT code for the host's permittivities, gap in HSE06 and competing phases, with our own scripts for the search, the relaxations and the size correction", "known_error": "As it's run here, against 16 measured levels of s and p elements on a site (12 in Si or Ge), this method was 0.09 eV off on average, or 7% of the gap (34% at worst), where guessing mid-gap is 31% off. That passed our mark. It gave no value for 2 more. The tests of the method as it's run here weren't blind: the calculation, and our rules for which values count, were refined after results on those cases had been seen, though nothing was fitted to them. Formation energies were checked only for 8 interstitial 3d metals in Si, and were 0.43 eV (16%) from measured ones on average, and mostly too low.", "formation_energies": "They are VASP's, all raised by 0.02 eV, which is our DFT code's difference from it on single points at a charge of +2, each with its own elements. That is because VASP's PAW files here are lighter."}, "values": {"host_band_gap_in_HSE06_eV": 2.28, "stable_charges": [2, 1, 0], "further_charges_may_be_stable": true, "transition_levels": [{"charges": "+2/+1", "above_valence_band_eV": 1.19, "below_conduction_band_eV": 1.09}, {"charges": "+1/0", "above_valence_band_eV": 1.22, "below_conduction_band_eV": 1.06}], "formation_energy_with_fermi_level_at_valence_band_top_eV": {"+2": 0.38, "+1": 1.57, "0": 2.79}, "formation_energy_with_fermi_level_in_mid_gap_eV": 2.67, "growth_for_these_energies": {"favours_the_defect": "most", "chemical_potentials_from_elements_at_0_K_eV": {"F": -5.17, "P": -1.49}, "in_equilibrium_with": ["elemental Al", "solid AlF₃ from the Materials Project"]}, "unpaired_electrons": {"+2": 0, "+1": 1, "0": 0}, "capture_of_a_carrier": {"charge_before": 1, "captures": "hole", "zero_phonon_line_eV": 1.19, "relaxation_energy_eV": 0.58, "mean_phonon_energy_meV": 32, "huang_rhys_factor": 18.0, "classical_barrier_to_nonradiative_capture_eV": 0.16, "emission_peak_if_radiative_eV": 0.61, "emission_width_at_300_K_eV": 0.43}}, "bader_charges": {"method": "Bader's partition of r²SCAN's density in our DFT code, on VASP's structures and spins, in units of e. They are usually much smaller than formal charges.", "by_the_cell's_charge": {"+2": {"guest": -0.96, "atom_that_it_replaces": -2.21, "nearest_neighbours": [{"element": "Al", "count": 2, "mean_charge": 2.29, "in_the_perfect_crystal": 2.21}]}, "+1": {"guest": -1.01, "atom_that_it_replaces": -2.21, "nearest_neighbours": [{"element": "Al", "count": 2, "mean_charge": 2.29, "in_the_perfect_crystal": 2.21}]}, "0": {"guest": -1.02, "atom_that_it_replaces": -2.21, "nearest_neighbours": [{"element": "Al", "count": 2, "mean_charge": 2.29, "in_the_perfect_crystal": 2.21}]}}}, "second_code": {"method": "Our DFT code repeated the stable states in r²SCAN as single points on VASP's structures and spins, with its own PAW files and its own energies of the elements. It then searched each for a lower electronic state, with the spin free and the atoms held. The structures, the band edges, any change in a larger supercell and any hydrogen-like estimate are taken from the first calculation, so those aren't checked.", "levels_above_valence_band": {"(+2/+1)": {"VASP_eV": 1.19, "dft_eV": 1.19, "difference_as_percent_of_the_gap": 0.0}, "(+1/0)": {"VASP_eV": 1.22, "dft_eV": 1.21, "difference_as_percent_of_the_gap": -0.4}}, "formation_energy_from_the_elements_in_mid_gap": {"VASP_eV": -1.03, "dft_eV": -1.01, "difference_as_percent": 2.2}, "search_by_charge": {"+2": "It found no state more than 0.05 eV lower.", "+1": "It found no state more than 0.05 eV lower.", "0": "It found no state more than 0.05 eV lower."}}, "g0w0": {"method": "Our DFT code ran G₀W₀ from r²SCAN, without spin–orbit coupling, on the host's own cell, with a k-mesh of 4×4×4, and on the defect's closed shells, with the supercell's 54 sites and one k-point. A closed shell's quasiparticle gives the level with the atoms held, and our own code corrects that for the cell's size, taking its charge as a point. VASP's energy of the relaxation that follows is added where an electron leaves, and subtracted where one arrives. A level that takes several electrons at once is the mean of its steps. These levels weren't converged in the cell's size or checked against measurements, and a d or f level can depend strongly on the functional from which G₀W₀ starts.", "host's_gap_eV": 2.67, "levels": {"(+2/+1)": {"r²SCAN's_level_as_percent_of_HSE06's_gap": 52, "G₀W₀'s_level_above_its_valence_band_eV": 1.43, "as_percent_of_its_gap": 54, "steps": [{"from_charge": 2, "to_charge": 1, "G₀W₀'s_level_with_the_atoms_held_eV": 1.79, "r²SCAN's_relaxation_energy_eV": 0.4, "change_in_a_larger_supercell_eV": 0.04}]}, "(+1/0)": {"r²SCAN's_level_as_percent_of_HSE06's_gap": 53, "G₀W₀'s_level_above_its_valence_band_eV": 1.3, "as_percent_of_its_gap": 49, "steps": [{"from_charge": 0, "to_charge": 1, "G₀W₀'s_level_with_the_atoms_held_eV": 0.54, "r²SCAN's_relaxation_energy_eV": 0.82, "change_in_a_larger_supercell_eV": -0.05}]}}}}, "HSE06": {"method": {"name": "HSE06 supercell at one k-point, with the atoms relaxed from where r²SCAN left them after a search in PBEsol, and corrected for its size, with r²SCAN's changes of energy in a larger supercell of 128 atoms", "program": "Our DFT code, after the semilocal runs in VASP 6.6.1, with our own scripts for the search, the relaxations and the size correction", "known_error": "As it's run here, against 18 measured levels of s and p elements on a site (13 in Si or Ge), this method was 0.08 eV off on average, or 9% of the gap (36% at worst), and mostly too high, where guessing mid-gap is 32% off. That passed our mark. The tests of the method as it's run here weren't blind: the calculation, and our rules for which values count, were refined after results on those cases had been seen, though nothing was fitted to them."}, "values": {"host_band_gap_eV": 2.28, "stable_charges": [2, 0], "further_charges_may_be_stable": true, "transition_levels": [{"charges": "+2/0", "above_valence_band_eV": 1.18, "below_conduction_band_eV": 1.1}]}}, "DD-RSH-CAM": {"method": {"name": "DD-RSH-CAM supercell at one k-point, with the atoms relaxed from where r²SCAN left them after a search in PBEsol, and corrected for its size, with r²SCAN's changes of energy in a larger supercell of 128 atoms", "program": "Our DFT code, after the semilocal runs in VASP 6.6.1, with our own scripts for the search, the relaxations and the size correction", "known_error": "As it's run here, against 16 measured levels of s and p elements on a site (13 in Si or Ge), this method was 0.10 eV off on average, or 10% of the gap (42% at worst), and mostly too high, where guessing mid-gap is 31% off. That passed our mark. It gave no value for 2 more. The tests of the method as it's run here weren't blind: the calculation, and our rules for which values count, were refined after results on those cases had been seen, though nothing was fitted to them."}, "values": {"host_band_gap_eV": 2.49, "stable_charges": [2, 0], "further_charges_may_be_stable": true, "transition_levels": [{"charges": "+2/0", "above_valence_band_eV": 1.27, "below_conduction_band_eV": 1.22}]}}}, "agreement": "The functionals r²SCAN, HSE06 and DD-RSH-CAM agree that this defect can turn positive (a donor level), but not on its charges: in r²SCAN it is stable at a charge of +2, +1 and 0; in HSE06 and DD-RSH-CAM at +2 and 0. A level counts here however deep it is, and needn't dope the crystal. Further charges may be stable in each. The one level that can be compared is (+2/0): HSE06 and DD-RSH-CAM put it 52% and 51% of the way up their gaps, and differ by 1% of the gap. These results aren't independent: the hybrids start from r²SCAN's structures and spins, or from each other's, and try no other charge, and r²SCAN takes HSE06's band edges.", "formation_energy_from_the_elements_in_mid_gap": {"about": "The guest comes from its element at 0 K, and any atom that it replaces returns to its own, so no compound limits their chemical potentials. The Fermi level is in the middle of HSE06's gap, and each method has its own lowest charge there. The elements have r²SCAN's structures and magnetic orders in each method, but for weak moments and moves worth under 0.05 eV, and any change that r²SCAN found in a larger supercell is added in each. Unless it's noted otherwise, the r²SCAN and rev-vdW-DF2 values are VASP's, shifted by our DFT code's difference from it on single points in r²SCAN. The HSE06 value comes from the same code and supercells as its levels, with no dispersion forces. The rev-vdW-DF2 value comes from single points in VASP on r²SCAN's structures and spins, at each charge within 0.5 eV of the lowest in r²SCAN. HSE06's and rev-vdW-DF2's formation energies haven't been checked against measurements. The charge in mid-gap is +2 in r²SCAN, +2 in HSE06, 0 in rev-vdW-DF2.", "r²SCAN": {"program": "VASP, shifted towards our DFT code", "charge": 2, "energy_eV": -1.01}, "HSE06": {"program": "our DFT code", "charge": 2, "energy_eV": -0.84, "by_charge_with_fermi_level_at_valence_band_top_eV": {"+2": -3.12, "0": -0.75}}, "rev-vdW-DF2": {"program": "VASP, shifted towards our DFT code", "charge": 0, "energy_eV": -1.17}, "agreement": {"on_the_sign": "they agree", "spread_eV": 0.33, "spread_as_percent_of_the_mean_size": 33}}, "explaining_quantities": {"about": "These are for the first supercell, and the charges that came out stable, except those whose energy is only an estimate. Each functional relaxes from the last one's structure, and stops once it's predicted to gain under 8 meV more (16 in r²SCAN, after its first step), so distances may be a few hundredths of an Å off its own minimum, or still the last one's. One k-point can split bonds that should be equal, by as much as 6% for a soft centre in a narrow gap, and so a splitting of that size doesn't show a real distortion. A guest's move off its site may be false too. Orbitals are Kohn–Sham ones at the supercell's one k-point, which misses the band edges, and count from that functional's own valence-band top with no correction for the cell's charge, so they aren't transition levels. The nearest atoms needn't all be bonded.", "host_band_edges_on_r²SCAN's_structure_with_the_mean_potentials_aligned": {"r²SCAN": {"valence_band_top_eV": 0.0, "conduction_band_bottom_eV": 1.93}, "HSE06": {"valence_band_top_eV": -0.3, "conduction_band_bottom_eV": 1.98}}, "host_static_permittivity_in_r²SCAN_principal_values": [9.5, 9.5, 9.5], "r²SCAN": {"moments_and_shares": "within VASP's atomic spheres", "nearest_atoms_of_the_replaced_atom_Å": {"Al": [2.37, 2.37, 2.37, 2.37]}, "by_charge": {"+2": {"no_atom_moved_in_this_functional": true, "nearest_atoms_Å": {"Al": [1.92, 1.93], "P": [3.34, 3.34]}, "guest_off_its_site_Å": 0.8, "largest_move_of_a_host_atom_Å": 0.58, "the_cell's_moment_μB": 0, "highest_filled_orbital": {"eV": -0.18, "percent_on_the_guest": 0}, "lowest_empty_orbital": {"eV": 1.72, "percent_on_the_guest": 5}}, "+1": {"no_atom_moved_in_this_functional": true, "nearest_atoms_Å": {"Al": [1.9, 1.91, 3.23, 3.23]}, "guest_off_its_site_Å": 0.93, "largest_move_of_a_host_atom_Å": 0.23, "the_cell's_moment_μB": 1, "moment_on_the_guest_μB": 0.02, "highest_filled_orbital": {"eV": 0.88, "percent_on_the_guest": 8}, "lowest_empty_orbital": {"eV": 1.77, "percent_on_the_guest": 8}}, "0": {"nearest_atoms_Å": {"Al": [1.87, 1.89, 3.11, 3.11]}, "guest_off_its_site_Å": 1.21, "largest_move_of_a_host_atom_Å": 0.38, "the_cell's_moment_μB": 0, "highest_filled_orbital": {"eV": 0.42, "percent_on_the_guest": 7}, "lowest_empty_orbital": {"eV": 2.44, "percent_on_the_guest": 3}}}}, "HSE06": {"moments_and_shares": "Hirshfeld's and Voronoi's, in our DFT code", "nearest_atoms_of_the_replaced_atom_Å": {"Al": [2.37, 2.37, 2.37, 2.37]}, "by_charge": {"+2": {"no_atom_moved_in_this_functional": true, "nearest_atoms_Å": {"Al": [1.92, 1.93], "P": [3.34, 3.34]}, "guest_off_its_site_Å": 0.8, "largest_move_of_a_host_atom_Å": 0.58, "the_cell's_moment_μB": 0, "highest_filled_orbital": {"eV": -0.23, "percent_on_the_guest": 0}, "lowest_empty_orbital": {"eV": 2.16, "percent_on_the_guest": 8}}, "0": {"nearest_atoms_Å": {"Al": [1.86, 1.88, 3.1, 3.1]}, "guest_off_its_site_Å": 1.22, "largest_move_of_a_host_atom_Å": 0.4, "the_cell's_moment_μB": 0, "highest_filled_orbital": {"eV": 0.35, "percent_on_the_guest": 7}, "lowest_empty_orbital": {"eV": 2.81, "percent_on_the_guest": 2}}}}, "DD-RSH-CAM": {"moments_and_shares": "Hirshfeld's and Voronoi's, in our DFT code", "nearest_atoms_of_the_replaced_atom_Å": {"Al": [2.37, 2.37, 2.37, 2.37]}, "by_charge": {"+2": {"nearest_atoms_Å": {"Al": [1.91, 1.92], "P": [3.33, 3.33]}, "guest_off_its_site_Å": 0.81, "largest_move_of_a_host_atom_Å": 0.57, "the_cell's_moment_μB": 0, "highest_filled_orbital": {"eV": -0.24, "percent_on_the_guest": 0}, "lowest_empty_orbital": {"eV": 2.36, "percent_on_the_guest": 9}}, "0": {"nearest_atoms_Å": {"Al": [1.85, 1.86, 3.1, 3.11]}, "guest_off_its_site_Å": 1.22, "largest_move_of_a_host_atom_Å": 0.38, "the_cell's_moment_μB": 0, "highest_filled_orbital": {"eV": 0.39, "percent_on_the_guest": 7}, "lowest_empty_orbital": {"eV": 3.03, "percent_on_the_guest": 2}}}}}, "structure": {"host": {"relaxed_in": "r²SCAN", "relaxed_by": "our DFT code", "cell": {"a": 5.478}, "sites": [["Al", "4a", 0, 0, 0], ["P", "4c", 0.25, 0.25, 0.25]], "starting_structure": "a measured one from the Crystallography Open Database"}, "defect_in_r²SCAN": {"supercell_vectors_Å": [[-8.218, 0.0, 8.218], [0.0, 8.218, 8.218], [-8.218, 8.218, 0.0]], "the_16_nearest_atoms_from_the_guest_by_charge_Å": {"+2": [["Al", 1.26, -0.68, 1.28], ["Al", -1.28, -0.69, -1.27], ["P", 2.71, -1.95, -0.05], ["P", 0.05, -1.95, -2.71], ["P", -0.07, -1.95, 2.73], ["P", -2.73, -1.95, 0.07], ["Al", 1.66, 2.52, -1.67], ["Al", -1.71, 2.53, 1.7], ["P", 2.63, 0.75, 2.66], ["P", -2.66, 0.75, -2.64], ["Al", 1.38, -3.39, -1.38], ["Al", -1.41, -3.39, 1.41], ["P", 2.74, 0.77, -2.74], ["P", -2.77, 0.77, 2.77], ["Al", 4.13, -0.57, -1.35], ["Al", 1.34, -0.57, -4.13]], "+1": [["Al", 1.28, -0.57, 1.28], ["Al", -1.29, -0.57, -1.29], ["Al", -1.47, 2.48, 1.45], ["Al", 1.46, 2.48, -1.48], ["P", 2.73, -1.84, -0.05], ["P", -0.05, -1.84, 2.73], ["P", -2.74, -1.84, 0.04], ["P", 0.04, -1.84, -2.74], ["Al", -1.4, -3.25, 1.39], ["Al", 1.39, -3.25, -1.4], ["P", 2.65, 0.87, 2.65], ["P", -2.66, 0.87, -2.67], ["P", -2.72, 0.94, 2.71], ["P", 2.71, 0.94, -2.73], ["Al", -1.37, -0.44, 4.11], ["Al", 4.11, -0.44, -1.38]], "0": [["Al", 1.3, -0.37, 1.29], ["Al", -1.31, -0.36, -1.31], ["Al", -1.12, 2.68, 1.1], ["Al", 1.1, 2.68, -1.13], ["P", -0.04, -1.59, 2.76], ["P", 2.76, -1.59, -0.05], ["P", -2.77, -1.59, 0.03], ["P", 0.03, -1.58, -2.77], ["Al", -1.4, -2.97, 1.39], ["Al", 1.39, -2.97, -1.41], ["P", 2.64, 1.14, 2.63], ["P", -2.62, 1.3, 2.6], ["P", 2.61, 1.3, -2.63], ["P", -2.66, 1.14, -2.66], ["Al", -1.38, -0.12, 4.05], ["P", -0.01, -4.29, -0.01]]}}}, "notes": {"on all the methods": ["Charges from +2 to 0 were calculated, in a supercell of 54 atoms whose images lie 11.6 Å apart. There, at one mean-value k-point, away from Γ, VASP relaxed 40 defect structures with PBEsol, and then, with r²SCAN, the best at each charge that the defect held. A relaxation stops, often at its first step in the second functional, once it is predicted to gain under 4 meV more in the first or 8 meV in the second (16 after its first step), and that gain is counted. One that runs out of steps may have up to 50 meV left. The size correction (after Kumagai and Oba) uses a static permittivity of 9.5. Of the structures in PBEsol, 28 began from random distortions, at charges of +2, +1 and 0. Where PBEsol left other forms near the best there, the lowest few were relaxed in r²SCAN too. Last, two in PBEsol began from the best structure of a nearby charge. That stage found no clearly lower state that is counted.", "No run was made at a negative charge, since the search stops where PBEsol shows no level of the defect's own for more electrons, so such a state isn't ruled out.", "Only the nearest neighbours are listed, so longer bonds may be left out.", "Every value leaves out spin–orbit coupling, which in r²SCAN narrows the host's gap by 0.02 eV (1%).", "The host was relaxed with its symmetry kept. On a coarser k-mesh that both codes took, VASP's gap with the supercell's PAW files differs from our DFT code's in HSE06 by +0.004 eV (+0.2%), and in DD-RSH-CAM by +0.014 eV (+0.6%).", "DD-RSH-CAM's share of exact exchange comes from the electronic permittivity in r²SCAN, and wasn't made self-consistent. Fitted to the screening in the random-phase approximation on r²SCAN's bands, its inverse range is 1.23 Å⁻¹.", "The search can still miss a lower structure. In 91 settled defects of a random sample, twelve further random starting structures at each charge that they held lowered the least energy at some Fermi level by over 0.1 eV in 11, in r²SCAN's first supercell. The median of those falls was 0.4 eV (17% of the gap), and the largest 1.9 eV. Counting unstable charges too, 27 of 424 states fell by over 0.1 eV. This record's values include no such further random structures.", "To scale any error here, 0.1 eV is 4.4% of this crystal's gap in HSE06. The tests and other runs of ours that the methods' notes cite mostly used earlier builds of the programs."], "on r²SCAN": ["Aligned by the mean electrostatic potential, HSE06's valence-band top lies 0.30 eV below r²SCAN's, and its conduction-band bottom 0.05 eV above r²SCAN's, whose gap is 1.93 eV with the supercell's settings. Unless it is said below, a deep level stays put while those edges move, so its depth changes by that edge's shift.", "With r²SCAN, VASP also relaxed the states that are stable or nearly so in a larger supercell, of 128 atoms whose images lie 15.5 Å apart, and corrected them likewise. That changed their energies by +0.01 eV at +2, +0.05 eV at +1 and 0.00 eV at 0. The results include those changes, while the structures and the relaxation that follows a capture are the first cell's. Any other charge takes the change of the nearest one that was repeated. Counting from the valence-band top, the first cell alone gave (+2/+1) at 1.15 eV; (+1/0) at 1.27 eV.", "At a charge of +2, it has 2 Al at 1.93 Å, where P had 4 Al at 2.37 Å (of which 2 Al are now 3.45 to 3.49 Å away), and lies 0.8 Å off the site. At a charge of +1, with one unpaired electron and 48% of the atoms' spin on two Al, it has 2 Al at 1.90 Å, where P had 4 Al at 2.37 Å (of which 2 Al are now 3.23 Å away), and lies 0.9 Å off the site. At a charge of 0, it has 2 Al at 1.88 Å, where P had 4 Al at 2.37 Å (of which 2 Al are now 3.11 Å away), and lies 1.2 Å off the site.", "At a charge of +1 the defect can capture a hole from the valence-band top, which frees 1.19 eV. The atoms then move, by 2.8 amu^½ Å in mass-weighted distance, and give 0.58 eV to phonons, so the emission peaks at 0.61 eV. Of that relaxation, 0.09 eV is the correction for the cell's size, mostly for the ions' polarisation beyond it. The motion and its forces are only those within the cell. By the forces that set off that motion, the phonons' mean energy is 32 meV, and so the Huang–Rhys factor is 18. That makes the band 0.32 eV wide at half its height in the cold, and 0.43 eV at 300 K. The two states' parabolas cross 0.16 eV up, which is the classical barrier to capture without light. Any error in HSE06's gap passes into these energies. Stiff modes rule the phonons' mean energy, so the Huang–Rhys factor is a lower bound. In our tests of an earlier version of this method in GaN, emission peaks were 0.15 to 0.9 eV too low, or 4 to 26% of its gap.", "F₂ is taken as no richer than at 1000 K and 1 bar, and all else is at 0 K.", "The charge +1 is stable by only 0.02 eV, which is within this method's error, so it may not be stable at all.", "The chemical potentials rest on energies at 0 K in r²SCAN, by our DFT code, of the elements, the host and any competing phases, each relaxed within its symmetry and searched for lower magnetic states in small cells. Those phases were picked from lists of known and predicted crystals by earlier calculations and learned potentials' estimates, so one may have been missed. Unmeasured cells that seem to be only the host with a little of the guest weren't counted."], "on HSE06": ["Our DFT code then relaxed the perfect cell and three of the defect's structures in HSE06, on the same lattice. The perfect cell's atoms hardly moved. The valence-band top is the perfect cell's highest level, moved by HSE06's step from its k-point to the true top, and the gap of 2.3 eV is HSE06's by our DFT code.", "At each structure's end our DFT code searched for a lower electronic state, with the net spin free. The atoms were held in that search, so it can miss a state that is lower only once they have moved. For the states that count it found none more than 0.03 eV lower.", "With r²SCAN, VASP also relaxed the states that are stable or nearly so in a larger supercell, of 128 atoms whose images lie 15.5 Å apart, and corrected them likewise. That changed their energies by +0.01 eV at +2, +0.05 eV at +1 and 0.00 eV at 0. HSE06 wasn't run in that cell, and its energies at those charges are given the same changes. Any other charge takes the change of the nearest one that was repeated.", "As the Fermi level rises through the gap, the defect's charge goes from +2 to 0. (+2/0) lies 1.18 eV above the valence-band top and 1.10 eV below the conduction-band bottom. It takes more than one electron at once, but there the charge +1 lies 0.06 eV higher, so near that a negative U isn't shown. No negative state was found to be stable in the gap.", "Counting from the valence-band top, the study from r²SCAN's energies, in the same gap, has (+2/+1) at 1.19 eV; (+1/0) at 1.22 eV.", "At a charge of +2, it has 2 Al at 1.93 Å, where P had 4 Al at 2.37 Å (of which 2 Al are now 3.45 to 3.49 Å away), and lies 0.8 Å off the site. At a charge of 0, it has 2 Al at 1.87 Å, where P had 4 Al at 2.37 Å (of which 2 Al are now 3.10 Å away), and lies 1.2 Å off the site.", "The defect's own relaxation in HSE06 gained 0.00 eV at +2, 0.00 eV at +1 and 0.01 eV at 0.", "The following capture's numbers are only for information, and aren't settled, since one of its two states isn't counted as stable. At a charge of +1 the defect can capture an electron from the conduction-band bottom, which frees 1.16 eV. The atoms then move, by 4.7 amu^½ Å in mass-weighted distance, and give 0.69 eV to phonons, so the emission peaks at 0.47 eV. Of that relaxation, 0.06 eV is the correction for the cell's size, mostly for the ions' polarisation beyond it. The motion and its forces are only those within the cell. By the forces that set off that motion, the phonons' mean energy is 22 meV, and so the Huang–Rhys factor is 31. That makes the band 0.29 eV wide at half its height in the cold, and 0.46 eV at 300 K. The two states' parabolas cross 0.08 eV up, which is the classical barrier to capture without light. Any error in HSE06's gap passes into these energies. This capture is at the level (+1/0), 1.12 eV above the valence-band top and 1.16 eV below the conduction-band bottom. That isn't among the levels above, since the state at a charge of +1 misses being stable by 0.06 eV where it comes nearest. In that state, with one unpaired electron and 48% of the atoms' spin on two Al, it has 2 Al at 1.90 Å, where P had 4 Al at 2.37 Å (of which 2 Al are now 3.23 Å away), and lies 0.9 Å off the site."], "on DD-RSH-CAM": ["Our DFT code then relaxed the perfect cell and three of the defect's structures in DD-RSH-CAM, on the same lattice. The perfect cell's atoms hardly moved. The valence-band top is the perfect cell's highest level, moved by DD-RSH-CAM's step from its k-point to the true top, and the gap of 2.5 eV is DD-RSH-CAM's by our DFT code. DD-RSH-CAM's share of exact exchange falls from 100% at short range to 14% at long range, which is the inverse of the crystal's electronic permittivity, and is half way between at 0.4 Å.", "At each structure's end our DFT code searched for a lower electronic state, with the net spin free. The atoms were held in that search, so it can miss a state that is lower only once they have moved. For the states that count it found none more than 0.03 eV lower.", "With r²SCAN, VASP also relaxed the states that are stable or nearly so in a larger supercell, of 128 atoms whose images lie 15.5 Å apart, and corrected them likewise. That changed their energies by +0.01 eV at +2, +0.05 eV at +1 and 0.00 eV at 0. DD-RSH-CAM wasn't run in that cell, and its energies at those charges are given the same changes. Any other charge takes the change of the nearest one that was repeated.", "As the Fermi level rises through the gap, the defect's charge goes from +2 to 0. (+2/0) lies 1.27 eV above the valence-band top and 1.22 eV below the conduction-band bottom. It takes more than one electron at once, but there the charge +1 lies 0.05 eV higher, so near that a negative U isn't shown. No negative state was found to be stable in the gap.", "Counting from the valence-band top, the study from r²SCAN's energies, in HSE06's gap of 2.3 eV, has (+2/+1) at 1.19 eV; (+1/0) at 1.22 eV. That puts (+2/+1) 1.09 eV and (+1/0) 1.06 eV below HSE06's conduction-band bottom.", "At a charge of +2, it has 2 Al at 1.91 Å, where P had 4 Al at 2.37 Å (of which 2 Al are now 3.48 Å away), and lies 0.8 Å off the site. At a charge of 0, it has 2 Al at 1.85 Å, where P had 4 Al at 2.37 Å (of which 2 Al are now 3.10 Å away), and lies 1.2 Å off the site.", "The defect's own relaxation in DD-RSH-CAM gained 0.01 eV at +2, 0.03 eV at +1 and 0.03 eV at 0.", "The following capture's numbers are only for information, and aren't settled, since one of its two states isn't counted as stable. At a charge of +1 the defect can capture an electron from the conduction-band bottom, which frees 1.27 eV. The atoms then move, by 4.4 amu^½ Å in mass-weighted distance, and give 0.64 eV to phonons, so the emission peaks at 0.63 eV. Of that relaxation, 0.06 eV is the correction for the cell's size, mostly for the ions' polarisation beyond it. The motion and its forces are only those within the cell. By the forces that set off that motion, the phonons' mean energy is 24 meV, and so the Huang–Rhys factor is 27. That makes the band 0.29 eV wide at half its height in the cold, and 0.44 eV at 300 K. The two states' parabolas cross 0.15 eV up, which is the classical barrier to capture without light. Any error in DD-RSH-CAM's gap passes into these energies. This capture is at the level (+1/0), 1.22 eV above the valence-band top and 1.27 eV below the conduction-band bottom. That isn't among the levels above, since the state at a charge of +1 misses being stable by 0.05 eV where it comes nearest. In that state, with one unpaired electron and 49% of the atoms' spin on two Al, it has 2 Al at 1.86 Å, where P had 4 Al at 2.37 Å (of which 2 Al are now 3.28 Å away), and lies 1.0 Å off the site."]}, "run_times": ["HSE06 single point, with a search for lower states, in our DFT code, 2 runs (54 atoms): 66 to 130 s each on 8 vCPUs (AMD EPYC).", "HSE06 relaxation, with a search for lower states, in our DFT code, 4 runs (54 atoms): 85 to 693 s each on 8 vCPUs (AMD EPYC, Intel Xeon).", "HSE06 band edges of the host in our DFT code (2 atoms): 13 s on 16 vCPUs (Intel Xeon).", "DD-RSH-CAM single point, with a search for lower states, in our DFT code, 2 runs (54 atoms): 67 to 991 s each on 8 vCPUs (AMD EPYC, Intel Xeon).", "DD-RSH-CAM relaxation, with a search for lower states, in our DFT code, 4 runs (54 atoms): 95 to 504 s each on 8 vCPUs (AMD EPYC).", "DD-RSH-CAM band edges of the host in our DFT code (2 atoms): 37 s on 16 vCPUs (Intel Xeon).", "HSE06 single point of a reference in our DFT code, 2 runs (2 to 4 atoms): 5 to 20 s each on 8 vCPUs (AMD EPYC).", "r²SCAN single point, with a search for lower states, in our DFT code, 4 runs (54 atoms): 35 to 131 s each on 8 vCPUs (AMD EPYC, Intel Xeon).", "r²SCAN single point of a reference in our DFT code, 2 runs (2 to 4 atoms): 5 to 7 s each on 8 vCPUs (AMD EPYC, Intel Xeon).", "G₀W₀ of the host in our DFT code (2 atoms): 11 s on 16 vCPUs (AMD EPYC).", "G₀W₀ of a doped supercell in our DFT code, 2 runs (54 atoms): 68 to 71 s each on 16 vCPUs (Intel Xeon)."]}